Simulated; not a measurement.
{"material": "amorphous Zn₅₅In₂₄Ga₂₁ oxide", "nominal_atomic_percent": {"Ga": 9.44, "In": 10.79, "O": 55.06, "Zn": 24.72}, "how_its_cells_were_made": "The learned potential PET-MAD-S 1.6 cooled 6 melts of about 99 atoms (starting temperature 2800 to 3500 K) at 62 to 77 K/ps, with its pressure corrected to DFT's, to 45% of their starting temperature, and then to 300 K in a few ps. VASP, in r²SCAN+rVV10 without spin, then relaxed each glass's atoms and volume at 0 K. Springs kept the hot anions from pairing. So fast a quench leaves more disorder than a real glass has, and the composition may really crystallise or unmix.", "cell": "Number 5 of 6. One cell's values scatter about the glass's.", "atoms_in_the_cell": {"Ga": 10, "In": 10, "O": 54, "Zn": 24}, "structure": {"method": "A learned potential's quench, last relaxed in r²SCAN+rVV10 by our DFT code.", "cubic_cell_side_angstrom": 10.843, "positions_angstrom": {"Ga": [[1.91, 1.33, 4.76], [0.56, 7.24, 4.8], [5.14, 9.79, 9.24], [1.9, 4.26, 4.14], [1.08, 8.57, 2.19], [5.9, 4.24, 6.1], [4.22, 2.27, 9.77], [2.07, 5.65, 9.69], [7.14, 1.72, 8.44], [7.64, 7.66, 9.7]], "In": [[8.95, 7.13, 2.19], [4.58, 1.19, 6.63], [8.31, 4.38, 0.18], [10.58, 7.0, 8.15], [3.83, 2.97, 1.8], [10.19, 2.21, 2.84], [5.35, 5.61, 10.81], [5.96, 8.73, 1.77], [7.11, 3.09, 2.89], [2.07, 9.35, 6.92]], "O": [[1.65, 5.8, 5.1], [7.17, 7.51, 3.17], [7.82, 8.17, 0.58], [6.58, 8.52, 5.86], [1.93, 9.53, 0.93], [7.11, 5.51, 6.72], [1.47, 6.81, 2.31], [1.18, 8.88, 4.06], [4.31, 4.89, 6.71], [7.36, 10.54, 2.06], [2.87, 1.3, 3.11], [8.69, 10.02, 4.97], [6.1, 2.66, 7.12], [0.16, 2.27, 6.72], [3.03, 1.67, 0.26], [8.5, 2.02, 4.14], [4.89, 6.93, 1.43], [0.18, 2.34, 9.43], [4.55, 3.74, 10.8], [3.65, 8.04, 6.45], [3.22, 4.55, 2.88], [0.19, 0.88, 4.31], [10.08, 9.01, 2.13], [5.91, 1.54, 9.85], [1.56, 4.85, 8.11], [1.75, 4.56, 0.27], [8.66, 2.65, 1.35], [3.36, 9.37, 8.79], [8.14, 3.09, 9.28], [0.7, 10.21, 8.41], [5.55, 1.84, 2.22], [8.38, 0.68, 7.4], [9.7, 5.68, 0.99], [3.82, 6.16, 9.51], [0.51, 7.99, 6.52], [4.62, 9.46, 3.19], [5.99, 8.08, 8.84], [0.34, 1.42, 1.21], [6.78, 4.79, 1.63], [6.15, 4.22, 4.31], [0.4, 3.94, 3.15], [9.7, 5.22, 8.45], [2.77, 0.24, 5.98], [9.68, 7.02, 4.24], [1.17, 7.31, 9.6], [8.72, 0.06, 10.17], [3.27, 2.06, 8.17], [5.84, 0.55, 5.03], [7.21, 5.82, 9.8], [2.53, 2.98, 5.32], [4.48, 6.74, 4.14], [5.36, 9.95, 0.16], [5.76, 10.77, 7.82], [8.91, 8.26, 8.52]], "Zn": [[3.36, 6.54, 2.55], [1.75, 9.16, 9.93], [5.99, 5.9, 3.23], [1.34, 2.74, 0.02], [9.64, 1.66, 10.61], [7.48, 0.28, 3.87], [6.35, 0.73, 0.71], [3.98, 7.49, 8.27], [7.11, 10.31, 6.42], [7.91, 4.68, 8.18], [9.5, 1.45, 5.86], [9.51, 10.21, 8.54], [0.6, 5.21, 1.65], [10.76, 3.71, 8.01], [8.14, 8.07, 4.81], [4.88, 8.53, 4.82], [1.14, 1.27, 8.09], [10.36, 9.89, 4.07], [6.49, 7.19, 7.17], [8.85, 9.9, 0.92], [2.05, 0.46, 1.52], [4.66, 0.47, 3.43], [3.46, 6.22, 5.66], [2.79, 3.78, 7.15]]}}, "density": {"method": "The volume that VASP's r²SCAN+rVV10 gave after the learned potential's quench.", "known_error": "It was 4% from the measured density (root mean square) in 45 oxide glasses and dense films.", "g_per_cm3": 5.57}, "thermal_conductivity": {"method": "Calculated by the harmonic theory of Allen and Feldman, in r²SCAN+rVV10 without spin, by our plane-wave PAW DFT code. That relaxed the cell's atoms again at its volume, to 0.003 eV/Å, and found its force constants by perturbation theory, at 500 eV and Γ. They were interpolated to 4×4×4 wavevectors, with the long-ranged forces of the Born charges. A mode's diffusivity sums its couplings to the others by the heat flux, and we gave that sum's delta function a Gaussian's standard deviation of 0.97 meV, which is four spacings of the lower half of the modes. The modes have Bose–Einstein statistics, and the structure is frozen at every temperature. Anharmonicity, the long free paths of sound waves, any electrons' heat and a film's interfaces are left out.", "known_error": "It usually reads low, and it failed its check on films. For about 55 bulk oxide glasses at room temperature, it gave a median 0.8 of the measured value, and 0.65 to 1.1 for eight in ten. About a quarter of those were measured as diffusivities, which we multiplied by our own heat capacities. For 19 oxide and nitride films the median was 0.8 too, but that range was 0.5 to 1.6, and it predicted the changes between one laboratory's films no better than assuming none. In–Zn and In–Ga–Zn oxides read 0.45 to 0.75, and no oxide of Hf or Zr could be checked. Other temperatures are nearly unchecked, and the cold values can be much lower still, as Si₃N₄'s was at 100 K.", "at_300_k_w_per_m_k": 0.697, "along_x_y_and_z_at_300_k_w_per_m_k": [0.67, 0.691, 0.731], "by_temperature_w_per_m_k": {"100 K": 0.434, "150 K": 0.543, "200 K": 0.615, "250 K": 0.664, "300 K": 0.697, "400 K": 0.738, "500 K": 0.76, "600 K": 0.773}}, "dielectric_response": {"method": "Perturbation theory in r²SCAN+rVV10 by our DFT code, on a shifted 2×2×2 mesh, with the ions' part from the harmonic modes at Γ. One soft mode can dominate that part in a cell.", "known_error": "These weren't themselves checked against measurements. In 356 oxide cells both constants were a median 2% above those of a method in VASP, whose static constant erred by about 25% against measured oxides. That one was 1.6 to 1.8 times too high for five of nine films with much La or Zr, and only 0.4 to 0.6 of the four highest measured constants, those of Nb₂O₅, SrTa₂O₆, LaLuO₃ and a bismuth borate.", "electronic_dielectric_constant": 4.03, "static_dielectric_constant": 12.1, "mean_born_charges_e": {"Ga": 2.86, "In": 3.11, "O": -2.03, "Zn": 2.07}}, "run_times": ["r²SCAN+rVV10 relaxation, perturbation theory with a field and Allen–Feldman sums in our DFT code (98 atoms): 605 s on 16 vCPUs (AMD EPYC)."]}